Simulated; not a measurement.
{"formula": "Ti5NbIr6", "space_group": "Immm", "property": "optical response and colour of a metal", "method": {"name": "r²SCAN", "program": "dft", "known_error": "In our tests on 21 metals, its reflectance near 633 nm missed the measured one by 4 percentage points in the median, but by 19 to 28 in copper, TiN and AuAl₂, and in an earlier test by 38 in VN."}, "notes": ["The spectrum is that of independent particles, without local fields or spin–orbit coupling. The free electrons' damping isn't calculated, but taken as 0.1 eV. The transitions between bands are smeared by 0.1 eV, and their lifetimes, which would smooth peaks and dips, are left out.", "A reflectance is a flat surface's at normal incidence, and the colour is that of its mirror reflection in daylight. They and ε are means over polarisations. The film is free-standing and has that mean ε, and the sunlight is AM1.5G. The sphere is far smaller than the wavelength, and a value for a range is a mean over photon energy.", "The lowest plasmon is taken as the first energy at which ε₁ rises through zero with an ε₂ under 2, or under 5 if that zero is sharp. The strongest peak of energy loss can lie far higher. Over 8 eV ε₁ often grazes zero, so the plasmon can be many eV wide, and another zero could have counted. Its energy hasn't been tested against measurement."], "structure": {"cell": {"a": 4.189, "b": 7.019, "c": 12.233}, "sites": [["Ti", "2a", 0, 0, 0], ["Ti", "4i", 0, 0, 0.3552], ["Ti", "4j", 0.5, 0, 0.1847], ["Nb", "2d", 0.5, 0, 0.5], ["Ir", "4h", 0, 0.2851, 0.5], ["Ir", "8l", 0, 0.2278, 0.1681]], "relaxed_in": "r²SCAN", "starting_structure": "a calculated one from the Alexandria database"}, "values": {"unscreened_plasma_energy_of_free_electrons_eV": 3.65, "least_unscreened_plasma_energy_over_polarisations_eV": 3.42, "polarisation_of_plasmon_and_onset": "along b", "lowest_plasmon_eV": 13.29, "interband_onset_eV": null, "reflectance_percent": {"450 nm": 57, "550 nm": 59, "633 nm": 58, "650 nm": 58}, "permittivity_at_633_nm": {"ε1": 15, "ε2": 34}, "interband_ε2": {"0.5 eV": 47, "0.75 eV": 20, "1 eV": 32, "1.25 eV": 32, "1.5 eV": 31, "2 eV": 34, "3 eV": 25, "5 eV": 15}, "colour_CIELAB": {"L*": 81, "a*": -1, "b*": 1, "C*": 1}, "sunlight_absorbed_by_an_opaque_piece_percent": 42, "daylight_through_a_10_nm_film_percent": 12, "width_of_hyperbolic_range_eV": 0.0, "absorption_of_a_small_sphere_in_water_um2_per_um3": {"400 to 700 nm": 8.0, "700 to 1350 nm": 3.1}, "mean_interband_ε2_from_800_to_2500_nm": 30}, "ground_state": {"method": "r²SCAN", "program": "dft", "energy_above_hull_meV_per_atom": 0, "magnetic_order": "none"}, "notes_on_the_results": {"notes": ["The free electrons' plasma energy is 3.65 eV (3.6 along a, 3.9 along b and 3.4 along c). The plasmon is given for light polarised along b, where the crystal conducts best. That polarisation's ε₁ first rises through zero at 0.85 eV, but with an ε₂ of 17 that is too damped to count as a plasmon. The lowest zero that is sharp, or has little loss, is the plasmon at 13.29 eV.", "Up to 8 eV, the mean ε₂ of the transitions between bands has a local peak of 34 at 2.1 eV. For light polarised along b, the ε₂ of the transitions between bands is already over 1 at 0.3 eV, the lowest energy that is looked at, so no onset is given. A clear window, in which it stays under 1 just above the plasmon, is looked for only where the plasmon lies under 5 eV.", "The absorption of a small sphere of it in water has no strong, clear peak between 0.5 and 5 eV, but rises to 35 μm² per μm³ by 5 eV. The sphere's plasmon needs ε₁ near −3.5 and a small ε₂.", "From 2.68 eV to 3.89 eV, ε₁ is negative for one polarisation and positive for another, and that is the widest of several such stretches. But to count as hyperbolic it has to be larger in size than ε₂ in both, and no such range is 0.05 eV wide. Within that stretch it comes nearest at 3.61 eV, where ε is −3.4 + 23i along a, 4.8 + 25i along b and −4.2 + 22i along c."]}, "run_times": {"this_property": ["r²SCAN single point with independent-particle optics (12 atoms, 324 k-points, 162-point k-mesh for the optics, 204 bands, k·p interpolation between the k-points): 3.1 min on 4 vCPUs (AMD EPYC)."]}}